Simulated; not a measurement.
{"material": "amorphous Nd₂Si₂O₇ on GaN", "family": "amorphous insulators on GaN and silicon carbide", "design": {"channel": "GaN", "host": "Si", "guest": "Nd", "share": 0.5, "nitrogen": 0}, "what": "one cell of amorphous Nd₂Si₂O₇", "formula": "Nd18O63Si18", "method": "Quenched from the melt with the learned potential PET-MAD, which also gave the vibrations, and relaxed with its cell in r²SCAN (our DFT code). The gap with vibrations is from one snapshot, so its difference from the gap at rest is noisy. A gap is at Γ. It passes over one filled level for every 20 anions, and up to as many empty ones that are spread over fewer than ten atoms. The optical permittivity is from r²SCAN in VASP.", "check_against_measurements": {"summary": "Barriers for holes were compared with 18 photoemission values from three groups, mostly of simple oxides on GaN. A change of insulator within one group's values was 0.63 eV off, against 1.03 eV for predicting no change, but among the metal oxides alone it was hardly better than predicting no change. Barriers for electrons failed the same check (1.6 eV off, no better than no change), and oxynitrides, the interface's own dipole and the other properties are unchecked.", "properties": {"barrier for holes": {"bar": "missed, with an error in a change of 0.63 eV, where 0.5 was allowed and predicting no change gives 1.03", "least_change_taken_as_resolved": "0.65 eV"}}, "failed": {"barrier for electrons": "an error in a change of 1.63 eV, against a bar of 0.50 and 1.60 for predicting no change"}}, "known_limit": "Against 12 measured cases on GaN and SiC, ten of this method's conduction edges were within about 0.8 eV, as often high as low. MgO's was about 3 eV too low, and that of an oxide of Al and Ti 1.5 eV too high. So a change in the barrier for electrons between insulators was no better than predicting none. Where our DFT code holds a lanthanide's 4f shell in the core, it uses pslibrary's PAW files with an added f projector. That projector was set by agreement with VASP, so a repeat in VASP isn't wholly independent.", "caveats": ["The learned potential treated Nd as La. DFT has Nd with its 4f shell in the core, so the edges leave out any 4f levels.", "By our own rule, a cell is partly crystallised if its cations' strongest Bragg peak is over half a perfect crystal's. Glassy ones have 0.15 to 0.4 of it, and some lie between.", "The hybrid's gaps of these glasses can miss those of real films by about 2 eV either way. Silica's is 9.9 eV against a measured 8.9 (Afanas'ev and Stesmans, 2000), and MgO's barriers on GaN are 2.3 eV for holes and 0.1 for electrons, against a measured 1.2 and 2.8 (Supardan and colleagues, 2019)."], "quench_ps": 13.8, "partly_crystallised": false, "density_g_cm3": 4.912, "optical_permittivity_zz": 3.187, "gap_ev": {"r2scan": 4.574, "hse06": 5.633, "dielectric_dependent_pbe0": 6.985, "dielectric_dependent_pbe0_with_vibrations": 6.769}, "cations": {"Nd": {"anions_around": 7.278, "median_bond_angstrom": 2.468}, "Si": {"anions_around": 4.0, "median_bond_angstrom": 1.631}}, "largest_force_left_ev_angstrom": 0.031, "structure_from_learned_potential": {"lattice_angstrom": [[11.318, 0.0, 0.0], [0.0, 11.318, 0.0], [0.0, 0.0, 11.318]], "sites_fractional": [["Nd", 0.0014, 0.5619, 0.2203], ["Nd", 0.6778, 0.8017, 0.7355], ["Nd", 0.8696, 0.8904, 0.0176], ["Si", 0.1077, 0.8541, 0.5663], ["Si", 0.6101, 0.9521, 0.4714], ["O", 0.9296, 0.8973, 0.3304], ["O", 0.5503, 0.134, 0.8714], ["Nd", 0.5513, 0.3385, 0.8009], ["O", 0.435, 0.457, 0.6458], ["O", 0.8025, 0.6782, 0.8856], ["O", 0.7102, 0.0211, 0.7337], ["O", 0.4994, 0.5339, 0.8512], ["O", 0.0573, 0.6246, 0.411], ["Nd", 0.1601, 0.1404, 0.608], ["O", 0.1728, 0.953, 0.4889], ["O", 0.0767, 0.2239, 0.9866], ["O", 0.7182, 0.0452, 0.4714], ["O", 0.5315, 0.4826, 0.3837], ["Si", 0.4446, 0.5773, 0.7246], ["O", 0.2837, 0.8085, 0.1026], ["Si", 0.9814, 0.9747, 0.7608], ["O", 0.4985, 0.8154, 0.146], ["Nd", 0.7738, 0.1901, 0.6039], ["O", 0.4059, 0.6016, 0.1468], ["Si", 0.1179, 0.3116, 0.0882], ["O", 0.892, 0.8642, 0.7849], ["Si", 0.8421, 0.3882, 0.3947], ["Si", 0.8212, 0.4845, 0.6484], ["O", 0.7105, 0.8878, 0.1549], ["O", 0.1531, 0.6245, 0.0963], ["O", 0.5391, 0.2076, 0.6199], ["O", 0.8173, 0.6256, 0.6244], ["O", 0.1942, 0.7375, 0.5694], ["O", 0.7388, 0.0509, 0.9737], ["O", 0.1013, 0.5352, 0.6222], ["Si", 0.381, 0.7356, 0.1821], ["Si", 0.7773, 0.6153, 0.0123], ["O", 0.3221, 0.6378, 0.7663], ["O", 0.806, 0.5073, 0.3261], ["O", 0.11, 0.9108, 0.706], ["Si", 0.076, 0.4378, 0.7301], ["O", 0.143, 0.9969, 0.2486], ["O", 0.1133, 0.3077, 0.7013], ["O", 0.1687, 0.7483, 0.9026], ["Nd", 0.4935, 0.9907, 0.0057], ["Nd", 0.3037, 0.5396, 0.9566], ["Si", 0.0027, 0.0069, 0.2784], ["O", 0.0089, 0.018, 0.8924], ["Nd", 0.3251, 0.9843, 0.3415], ["O", 0.3422, 0.0758, 0.6969], ["O", 0.3578, 0.7716, 0.3193], ["Nd", 0.7344, 0.0991, 0.2616], ["O", 0.506, 0.9725, 0.5734], ["O", 0.7593, 0.273, 0.3961], ["O", 0.9563, 0.0769, 0.6649], ["O", 0.124, 0.4996, 0.848], ["O", 0.874, 0.41, 0.5343], ["Si", 0.4437, 0.1029, 0.6005], ["Si", 0.1587, 0.757, 0.0449], ["Si", 0.3826, 0.2831, 0.1136], ["O", 0.9276, 0.0553, 0.162], ["O", 0.718, 0.2627, 0.1491], ["O", 0.7636, 0.4736, 0.0185], ["O", 0.7041, 0.4159, 0.6831], ["O", 0.9727, 0.3561, 0.3357], ["Nd", 0.9988, 0.6831, 0.7744], ["Si", 0.6881, 0.1005, 0.8495], ["Nd", 0.5993, 0.4487, 0.1909], ["O", 0.8778, 0.6715, 0.0997], ["O", 0.7512, 0.2295, 0.8235], ["O", 0.5459, 0.9725, 0.345], ["O", 0.5178, 0.6808, 0.6552], ["O", 0.9936, 0.125, 0.3715], ["O", 0.662, 0.8223, 0.5084], ["O", 0.255, 0.3556, 0.0746], ["O", 0.6454, 0.7036, 0.2983], ["O", 0.0147, 0.4074, 0.0936], ["O", 0.1263, 0.2394, 0.2136], ["Nd", 0.3847, 0.3621, 0.4535], ["Nd", 0.4913, 0.6619, 0.4455], ["Nd", 0.3357, 0.853, 0.7694], ["Si", 0.0675, 0.2478, 0.3441], ["O", 0.3128, 0.9703, 0.9243], ["O", 0.4707, 0.3496, 0.0216], ["O", 0.426, 0.319, 0.2448], ["O", 0.3668, 0.1375, 0.481], ["O", 0.6533, 0.6674, 0.0705], ["O", 0.5252, 0.8596, 0.8521], ["Nd", 0.8541, 0.2824, 0.0029], ["Nd", 0.8423, 0.7345, 0.4267], ["O", 0.0588, 0.8493, 0.0805], ["Nd", 0.1623, 0.0416, 0.0342], ["O", 0.9755, 0.8065, 0.563], ["Si", 0.6342, 0.7694, 0.1737], ["Si", 0.1609, 0.6053, 0.5079], ["O", 0.2812, 0.5481, 0.4599], ["O", 0.1671, 0.27, 0.4406], ["O", 0.9291, 0.4617, 0.7472], ["O", 0.3597, 0.1409, 0.1072]]}, "structure_after_r2scan": {"lattice_angstrom": [[11.044, 0.0, -0.061], [0.0, 11.213, 0.165], [-0.061, 0.165, 11.223]], "sites_fractional": [["Nd", 0.011, 0.5725, 0.2198], ["Nd", 0.6625, 0.8063, 0.7378], ["Nd", 0.8698, 0.8889, 0.0282], ["Si", 0.1006, 0.8601, 0.5632], ["Si", 0.615, 0.9536, 0.466], ["O", 0.9556, 0.8775, 0.3386], ["O", 0.5323, 0.1337, 0.8732], ["Nd", 0.5477, 0.3339, 0.8058], ["O", 0.4285, 0.4459, 0.6605], ["O", 0.7923, 0.6607, 0.8634], ["O", 0.6935, 0.0207, 0.7319], ["O", 0.5121, 0.5315, 0.8535], ["O", 0.0623, 0.6259, 0.4145], ["Nd", 0.1548, 0.1393, 0.6045], ["O", 0.1642, 0.9613, 0.4825], ["O", 0.0562, 0.2415, 0.9753], ["O", 0.7264, 0.0457, 0.473], ["O", 0.5344, 0.4757, 0.3974], ["Si", 0.4474, 0.5736, 0.7269], ["O", 0.3088, 0.7941, 0.0657], ["Si", 0.9688, 0.9795, 0.7627], ["O", 0.51, 0.8328, 0.1497], ["Nd", 0.7617, 0.1902, 0.6099], ["O", 0.4325, 0.6032, 0.1529], ["Si", 0.1079, 0.324, 0.0772], ["O", 0.8801, 0.8646, 0.7845], ["Si", 0.8481, 0.3903, 0.3997], ["Si", 0.8334, 0.4687, 0.6534], ["O", 0.74, 0.8905, 0.1986], ["O", 0.1659, 0.6265, 0.0979], ["O", 0.5349, 0.2071, 0.6247], ["O", 0.8263, 0.6086, 0.6174], ["O", 0.2001, 0.7496, 0.5709], ["O", 0.7005, 0.0045, 0.9719], ["O", 0.1089, 0.5472, 0.6361], ["Si", 0.3948, 0.7389, 0.1749], ["Si", 0.7754, 0.6271, 0.0031], ["O", 0.3278, 0.6386, 0.7746], ["O", 0.819, 0.5204, 0.341], ["O", 0.1003, 0.924, 0.7007], ["Si", 0.098, 0.4362, 0.7396], ["O", 0.1539, 0.0018, 0.2446], ["O", 0.1454, 0.3147, 0.6907], ["O", 0.1479, 0.7468, 0.8902], ["Nd", 0.4633, 0.9831, 0.9953], ["Nd", 0.3241, 0.5377, 0.9663], ["Si", 0.0123, 0.9955, 0.281], ["O", 0.991, 0.0204, 0.8965], ["Nd", 0.3313, 0.9919, 0.3438], ["O", 0.3348, 0.0623, 0.6906], ["O", 0.3565, 0.7765, 0.308], ["Nd", 0.7472, 0.1016, 0.2653], ["O", 0.5063, 0.9696, 0.5662], ["O", 0.7514, 0.2837, 0.3924], ["O", 0.9466, 0.0893, 0.6672], ["O", 0.1483, 0.4806, 0.8635], ["O", 0.8859, 0.3898, 0.5424], ["Si", 0.4418, 0.098, 0.6004], ["Si", 0.1642, 0.7576, 0.0327], ["Si", 0.3792, 0.2815, 0.1183], ["O", 0.9323, 0.0407, 0.1614], ["O", 0.7232, 0.2623, 0.1425], ["O", 0.74, 0.4912, 0.0361], ["O", 0.7145, 0.3985, 0.6931], ["O", 0.9744, 0.3575, 0.3308], ["Nd", 0.9824, 0.6814, 0.7673], ["Si", 0.6711, 0.0875, 0.8556], ["Nd", 0.5999, 0.4393, 0.2065], ["O", 0.8959, 0.6719, 0.0758], ["O", 0.7452, 0.2143, 0.8405], ["O", 0.551, 0.9853, 0.3383], ["O", 0.5223, 0.6698, 0.6449], ["O", 0.9867, 0.1197, 0.3639], ["O", 0.6618, 0.8185, 0.5007], ["O", 0.2514, 0.3588, 0.0736], ["O", 0.646, 0.6871, 0.2881], ["O", 0.0071, 0.4236, 0.0922], ["O", 0.1137, 0.2371, 0.1987], ["Nd", 0.3831, 0.3615, 0.4663], ["Nd", 0.4918, 0.66, 0.4393], ["Nd", 0.308, 0.8494, 0.7704], ["Si", 0.0654, 0.2428, 0.3341], ["O", 0.2774, 0.9779, 0.9179], ["O", 0.4687, 0.3521, 0.0248], ["O", 0.4224, 0.3174, 0.2508], ["O", 0.3664, 0.142, 0.4799], ["O", 0.6764, 0.7246, 0.0497], ["O", 0.5006, 0.8565, 0.8417], ["Nd", 0.8448, 0.3143, 0.993], ["Nd", 0.842, 0.7243, 0.4296], ["O", 0.0737, 0.8541, 0.082], ["Nd", 0.1432, 0.0572, 0.0367], ["O", 0.9714, 0.7976, 0.5722], ["Si", 0.6475, 0.7833, 0.1797], ["Si", 0.167, 0.6135, 0.5159], ["O", 0.291, 0.5554, 0.471], ["O", 0.1697, 0.2616, 0.4298], ["O", 0.9434, 0.45, 0.7574], ["O", 0.3546, 0.1382, 0.1117]]}, "run_times": ["r²SCAN and HSE06 on the channel's crystal in our DFT code (4 atoms): 11 s on 16 vCPUs (Intel Xeon).", "melt, quench and vibrations of the glass with PET-MAD, 6 runs (99 atoms): 1,930 to 2,028 s each on 4 vCPUs (AMD EPYC).", "r²SCAN relaxation of the glass in our DFT code, 6 runs (99 atoms): 196 to 910 s each on 16 vCPUs (Intel Xeon).", "levels of the glass in our DFT code, once with HSE06 and twice with dielectric-dependent PBE0, 6 runs (99 atoms): 244 to 533 s each on 16 vCPUs (Intel Xeon).", "melt and quench of the insulator on the channel with PET-MAD, 10 runs (287 atoms): 905 to 2,246 s each on 16 vCPUs (AMD EPYC, Intel Xeon).", "r²SCAN relaxation of the stack in our DFT code, 10 runs (377 atoms): 560 to 1,309 s each on 16 vCPUs (Intel Xeon)."]}